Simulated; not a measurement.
{"formula": "Cu3Ga3SiSe8", "space_group": "P-4", "property": "point defect", "of": {"defect": "Al on Si's site"}, "method": {"name": "r²SCAN supercell at one k-point, searched from several starting structures in PBEsol, corrected for its size, and set against HSE06's band edges", "program": "VASP 6.6.1, with our DFT code for the band edges and the permittivity, and pydefect 0.10.1 for the correction", "known_error": "Twenty-four acceptors' levels were 0.26 eV from measured ones on average, and mostly too deep; formation energies were 0.5 eV off for Schottky and Frenkel pairs, nearly all in halides, and a like calculation of neutral oxygen vacancies was 0.8 eV off."}, "notes": ["Charges from +1 to −1 were calculated, in a supercell of 60 atoms whose images lie 11.2 Å apart. There, at one mean-value k-point, away from Γ, VASP relaxed eight defect structures with PBEsol, and then, with r²SCAN, the best at each charge that the defect held. A relaxation stops, often at its first step in the second functional, once it is predicted to gain under 4 meV more in the first or 8 meV in the second, and that gain is counted. One that runs out of steps may have up to 50 meV left. The size correction (after Kumagai and Oba) uses a static permittivity of 10.4 to 11.1 by axis.", "Only the nearest neighbours are listed, so longer bonds may be left out.", "The remaining notes are on the crystal's structure and ground state.", "r²SCAN puts Cu's and Ag's filled d levels too high, so such a compound's gap is typically 0.6 to 1.1 eV too narrow, and can close."], "values": {"host_band_gap_eV": 1.98, "stable_charges": [0, -1], "transition_levels": [{"charges": "0/-1", "above_valence_band_eV": 0.09, "below_conduction_band_eV": 1.9, "kind": "shallow acceptor"}], "formation_energy_with_fermi_level_at_valence_band_top_eV": {"0": 0.6, "-1": 0.68}, "formation_energy_with_fermi_level_in_mid_gap_eV": -0.31, "growth_for_these_energies": {"favours_the_defect": "most", "chemical_potentials_from_elements_at_0_K_eV": {"Al": -2.51, "Si": -1.58}, "in_equilibrium_with": ["the phases into which the crystal would decompose, in its place", "elemental Se", "solid SiSe₂ (structure by analogy)", "solid Al₂Se₃ from the Materials Project"]}}, "structure": {"cell": {"a": 5.612, "c": 10.688}, "sites": [["Cu", "1a", 0, 0, 0], ["Cu", "2g", 0, 0.5, 0.2611], ["Ga", "1c", 0.5, 0.5, 0], ["Ga", "2g", 0, 0.5, 0.7418], ["Si", "1b", 0, 0, 0.5], ["Se", "4h", 0.2479, 0.2488, 0.3895], ["Se", "4h", 0.247, 0.7483, 0.1297]], "relaxed_in": "r²SCAN", "starting_structure": "a calculated one from the Materials Project"}, "ground_state": {"method": "r²SCAN", "program": "our DFT code", "energy_above_hull_meV_per_atom": 6, "magnetic_order": "none"}, "notes_on_the_results": {"notes": ["Aligned by the mean electrostatic potential, HSE06's valence-band top lies 0.57 eV below r²SCAN's, and its conduction-band bottom 0.20 eV above r²SCAN's, whose gap is 1.21 eV with the supercell's settings. Unless it is said below, a deep level stays put while those edges move, so its depth changes by that edge's shift.", "The level (0/−1) is shallow: no deeper state of its hole was found by a search that began in PBEsol, and a hydrogen-like model with a calculated band mass of 0.71 free-electron masses binds it by roughly 0.086 eV.", "At a charge of −1, it has 4 Se at 2.39 Å, where Si had 4 Se at 2.30 Å.", "These energies put the crystal 6 meV per atom above its competing phases of other formulas, which is within the functional's error, so it is taken as level with them, which narrows the chemical potentials' range or fixes them.", "With the Fermi level less than 1.30 eV below the conduction-band bottom its energy is below zero, so it would form until it had pushed the Fermi level back."]}, "run_times": {"this_property": ["Our DFT code, r²SCAN single point (15 atoms, 36 k-points): 15 s on 4 vCPUs (Intel Xeon).", "Our DFT code, HSE06 single point with band energies (15 atoms, 75 k-points, bands at 2 k-points): 3.5 min on 16 vCPUs (AMD EPYC).", "Our DFT code, r²SCAN single point with band energies (15 atoms, 75 k-points, bands at 4 k-points): 22 s on 4 vCPUs (Intel Xeon).", "Our DFT code, r²SCAN DFPT Γ-point phonons, permittivity and Born charges with their ground state (15 atoms, 64 k-points, 216-point k-mesh for the density and further k-points of its own for the field's response): 3.0 min on 16 vCPUs (Intel Xeon).", "pydefect, finite-size charge corrections, 7 runs: 1 to 2 s each on 4 vCPUs (AMD EPYC), summing to 12 s.", "Its runs, timed or not, include those on the perfect crystal, and any on an element, but not those behind its hull of competing phases."]}}